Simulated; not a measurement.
{"formula": "YIrGa4", "space_group": "Pmma", "property": "Mössbauer parameters", "of": {"nucleus": "193Ir"}, "method": {"name": "r²SCAN", "program": "dft", "known_error": "These runs use's own PAW data, which differ from the ground state's."}, "notes": ["Spin–orbit coupling is left out, which can move the gradients at and beside Ir. In our tests it moved some heavy elements' by next to nothing, and Bi's in Bi₂Se₃ by over half."], "structure": {"cell": {"a": 7.71, "b": 4.065, "c": 6.842}, "sites": [["Y", "2e", 0.25, 0, 0.3685], ["Ir", "2e", 0.25, 0, 0.7965], ["Ga", "2a", 0, 0, 0], ["Ga", "2f", 0.25, 0.5, 0.0504], ["Ga", "4j", 0.0636, 0.5, 0.676]], "relaxed_in": "r²SCAN", "starting_structure": "a calculated one from the Alexandria database"}, "values": {"sites": {"Ir": {"isomer_shift_mm_per_s": 0.13, "quadrupole_splitting_mm_per_s": -1.36, "Vzz_1e21_V_per_m2": -8.64, "asymmetry": 0.34, "Vzz_axis": "along b"}}}, "ground_state": {"method": "r²SCAN", "program": "dft", "energy_above_hull_meV_per_atom": 97, "magnetic_order": "none"}, "notes_on_the_results": {"notes": ["The parameters are for atoms at rest. Velocities are for the γ ray of 73 keV. The splitting has the sign of eQVzz, for the ground level's tabulated quadrupole moment Q of +751 mb (Stone, IAEA, INDC(NDS)-0833, 2021).", "By Löwdin's projections in the DFT code, Ir's d orbitals hold 8.07 electrons, and dxy + dx²−y² − (dxz + dyz)/2 − dz² is −0.04, with z along the axis of Vzz. These counts move charge from anions to cations, so they compare only between sites with like neighbours, and to about 0.03 electron. A positive imbalance makes Vzz more positive, but uneven p orbitals, which aren't counted, often outweigh it.", "The isomer shift is against Ir metal, from the density at the nucleus by a straight line that is fitted to the measured shifts of 7 sites. So few sites make the known error itself unsure, and five of them are complex ions, which we calculated in salts of our own choice."]}, "run_times": {"this_property": ["r²SCAN single point with electric field gradients (12 atoms, 896 k-points): 2.6 min on 4 vCPUs (Intel Xeon).", "r²SCAN single point with electric field gradients on a coarser k-mesh as a check (12 atoms, 450 k-points): 74 s on 4 vCPUs (Intel Xeon).", "r²SCAN single point (12 atoms, 450 k-points): 11 s on 16 vCPUs (AMD EPYC).", "Together these used 18 vCPU-minutes."]}}